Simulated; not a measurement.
{"formula": "YAgSnS3", "space_group": "Pnma", "property": "effective masses", "method": {"name": "r²SCAN without spin–orbit coupling or phonons, as the bare bands' conductivity masses, averaged over each edge's carriers at 300 K", "program": "The DFT code and BoltzTraP2 26.3.1", "known_error": "In our tests against HSE06 with spin–orbit coupling, r²SCAN's mean masses were 8% off for the electrons of 12 semiconductors and 13% off for the holes of nine, which were mostly too light."}, "notes": ["A carrier's mass is the harmonic mean over directions.", "The distance to the next band is the least at one k-point, among the states within 0.1 eV of the edge.", "Spin–orbit coupling on its heavy atoms can change the masses markedly.", "Coordinates of k are in the reciprocal axes of the conventional cell.", "The remaining notes are on the crystal's structure and ground state.", "r²SCAN puts Cu's and Ag's filled d levels too high, so such a compound's gap is typically 0.6 to 1.1 eV too narrow, and can close."], "structure": {"cell": {"a": 12.974, "b": 4.033, "c": 11.08}, "sites": [["Ag", "4c", 0.0289, 0.25, 0.0852], ["Y", "4c", 0.4917, 0.25, 0.8426], ["Sn", "4c", 0.2595, 0.25, 0.462], ["S", "4c", 0.1061, 0.25, 0.8686], ["S", "4c", 0.1387, 0.25, 0.2737], ["S", "4c", 0.3883, 0.25, 0.0577]], "relaxed_in": "r²SCAN", "starting_structure": "a calculated one from the Open Quantum Materials Database"}, "values": {"electron_mass_mₑ": 1.2, "electron_masses_by_direction_mₑ": {"along c": 0.58, "along a": 1.5, "along b": 4.4}, "electron_density_of_states_mass_mₑ": 2.7, "effective_density_of_conduction_states_at_300_K_per_cm3": 1.1e+20, "conduction_bottom_at": "near k = (0.33, 0, 0)", "distance_to_the_next_conduction_band_eV": 0.0, "hole_mass_mₑ": 0.9, "hole_masses_by_direction_mₑ": {"along a": 0.73, "along b": 0.77, "along c": 1.5}, "hole_density_of_states_mass_mₑ": 0.88, "effective_density_of_valence_states_at_300_K_per_cm3": 2.1e+19, "valence_top_at": "Γ", "distance_to_the_next_valence_band_eV": 0.15}, "ground_state": {"method": "r²SCAN", "program": "dft", "energy_above_hull_meV_per_atom": 60, "magnetic_order": "none"}, "run_times": {"this_property": ["r²SCAN single point with band energies, 6 runs (24 atoms, 20 k-points): from 8 s (bands at 28 k-points) to 91 s (bands at 252 k-points) on 16 vCPUs, summing to 3.9 min.", "r²SCAN single point with band energies (24 atoms, 20 k-points, bands at 1 k-point): 23 s on 4 vCPUs (Intel Xeon).", "BoltzTraP2, band interpolation and Boltzmann transport (24 atoms, 10 bands, 519 irreducible k-points): 7 s on 4 vCPUs (AMD EPYC).", "Together these used 65 vCPU-minutes."]}}